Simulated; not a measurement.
{"formula": "SrPdPt3B", "space_group": "P6/mmm", "property": "relaxed structure and formation energy", "method": {"name": "r²SCAN", "program": "our DFT code", "known_error": "On alloys and other crystals with few anions or none in our tests, it missed measured formation enthalpies by 0.05 eV per atom and volumes by 1.5% on average. Its competing phases and elements may have used any of our builds. Put on one zero, their energies agreed within 0.13 meV per atom in nine of ten, but about one magnetic run in fifty ended in another state."}, "notes": ["A learned potential took the relaxation's first steps, and DFT finished it. No distortion of lower symmetry was looked for, except any that an order of spins or orbitals brings, so the crystal may be unstable against one.", "The values with spin–orbit coupling rest on a further run, with no atom moved. All the others leave it out. In our tests on six compounds, our DFT code and VASP differed by 0.01 eV per atom on average in the coupling's effect on the formation energy.", "The hull is built from a list of measured and predicted phases of these elements, in the same method. Most of those were relaxed by a learned potential and then loosely by DFT, which in a few left the potential's cell as it was.", "In our tests the cohesive energies of 22 transition metals missed by 0.4 eV per atom on average, and a compound carries its elements' errors in proportion.", "The states at the Fermi level are averaged over about 0.1 eV.", "A label such as Sr1 counts that element's sites, in the structure's order.", "Our list of phases has no other structure of this formula, so none was compared."], "values": {"formation_energy_eV_per_atom": -0.713, "energy_above_hull_meV_per_atom": 0, "cohesive_energy_eV_per_atom": 5.57, "band_gap_eV": 0.0, "states_at_fermi_level_per_eV_per_atom": 0.38, "unenhanced_sommerfeld_coefficient_mJ_per_K2_per_mol_of_atoms": 0.91, "density_g_per_cm3": 13.09, "volume_Å3_per_atom": 16.71, "magnetic_order": "none", "formation_energy_with_spin_orbit_eV_per_atom": -0.688, "band_gap_with_spin_orbit_eV": 0.0, "states_at_fermi_level_with_spin_orbit_per_eV_per_atom": 0.37, "dimensions_of_bonding": 3, "is_polar": false, "nearest_neighbours_Å": {"Pt–B": 2.19, "Pd–Pt": 2.79, "Sr–Pt": 3.15, "Sr–Pd": 3.19}, "neighbours": {"Sr1": "6 Pd at 3.19 Å, 12 Pt at 3.58 Å and 2 Sr at 3.79 Å", "Sr2": "12 Pt at 3.15 Å, 6 B at 3.19 Å and 2 Sr at 3.79 Å", "Pd": "6 Pt at 2.79 Å, 3 Sr at 3.19 Å and 3 Pd at 3.19 Å", "Pt": "2 B at 2.19 Å (93° apart), 5 Pt (4 at 2.76 and 1 at 3.02 Å), 2 Pd at 2.79 Å and 4 Sr (2 at 3.15 and 2 at 3.58 Å)", "B": "6 Pt at 2.19 Å and 3 Sr at 3.19 Å"}, "lowest_mixture_of_other_formulas": [{"formula": "SrPt4B", "space_group": "Pnma", "share_of_atoms": 0.4, "formation_energy_eV_per_atom": -0.705, "structure_is_by_analogy": true}, {"formula": "Sr3Pt7B2", "space_group": "R-3m", "share_of_atoms": 0.36, "formation_energy_eV_per_atom": -0.859, "structure_is_from": "OQMD"}, {"formula": "Pd4B", "space_group": "C2/c", "share_of_atoms": 0.2, "formation_energy_eV_per_atom": -0.246, "structure_is_from": "Alexandria"}, {"formula": "Sr3Pd2Pt7", "space_group": "R-3m", "share_of_atoms": 0.04, "formation_energy_eV_per_atom": -0.781, "structure_is_from": "OQMD"}], "energy_above_that_mixture_meV_per_atom": -41}, "structure": {"cell": {"a": 5.524, "c": 7.586}, "sites": [["Sr", "1a", 0, 0, 0], ["Sr", "1b", 0, 0, 0.5], ["Pd", "2c", "1/3", "2/3", 0], ["Pt", "6i", 0.5, 0, 0.3012], ["B", "2d", "1/3", "2/3", 0.5]], "relaxed_in": "r²SCAN", "before_relaxation": {"source": "a guess, made by putting other elements into another crystal's structure, and relaxing or resizing it with learned potentials", "space_group": "P6/mmm", "cell": {"a": 5.557, "c": 7.519}, "sites": [["Sr", "1a", 0, 0, 0], ["Sr", "1b", 0, 0, 0.5], ["Pd", "2c", "1/3", "2/3", 0], ["Pt", "6i", 0.5, 0, 0.3014], ["B", "2d", "1/3", "2/3", 0.5]]}}, "notes_on_the_results": {"notes": ["The formation energy is relative to fcc Sr (ferromagnetic in r²SCAN, unlike the real metal; the moments lower that metal by about 8 meV per Sr atom), fcc Pd (ferromagnetic in r²SCAN, unlike the real metal; the moments lower that metal by about 10 meV per Pd atom), fcc Pt and α-rhombohedral B.", "The relaxed crystal is itself among the listed phases, one built by analogy with a form of LaPdPt₃B.", "No lower state came from starting with parallel or opposed spins."]}, "run_times": {"relaxation_and_ground_state": ["The learned potential PET-MAD, first guess at the structure, which DFT may not use (12 atoms): 9 s on 4 vCPUs (Intel Xeon).", "Our DFT code, r²SCAN single point, 10 runs (12 atoms): from 10 s (245 k-points, light settings) to 30 s (567 k-points) on 4 vCPUs (AMD EPYC), summing to 2.9 min.", "Our DFT code, r²SCAN single point, 4 runs (24 atoms, spin-polarised, light settings): from 13 s (147 k-points) to 27 s (144 k-points) on 16 vCPUs (AMD EPYC), summing to 81 s.", "Our DFT code, r²SCAN relaxation, 2 runs (12 atoms): 8 s (245 k-points, 5 steps) and 15 s (567 k-points, 4 steps) on 16 vCPUs (AMD EPYC).", "Our DFT code, r²SCAN single point with band energies (12 atoms, 294 k-points, bands at 109 k-points): 12 s on 16 vCPUs (AMD EPYC).", "Our DFT code, r²SCAN single point with density of states (12 atoms, 108 k-points, 864-point k-mesh for the density of states): 22 s on 4 vCPUs (AMD EPYC).", "Our DFT code, r²SCAN+SOC single point with density of states (12 atoms, 108 k-points, 864-point k-mesh for the density of states): 25 s on 16 vCPUs (AMD EPYC).", "Together these used 51 vCPU-minutes."]}}